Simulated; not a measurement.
{"formula": "SrCa2PN", "space_group": "P4/mmm", "property": "band gap under pressure", "method": {"name": "r²SCAN, from cells of slightly less and more volume with the shape and atoms relaxed, at 0 K", "program": "dft", "known_error": "In our tests of r²SCAN on nine mostly stiff crystals without moments, the gap's dE/d ln V was on average 1.0 eV from the measured one and its dE/dP 7 meV per GPa, though a soft crystal's error per GPa can be many times that."}, "caution": "Some of these results are doubtful; see the notes after them.", "values": {"gap_slope_with_pressure_meV_per_GPa": -15.4, "gap_slope_with_log_volume_eV": 0.97, "least_direct_gap_slope_with_log_volume_eV": 0.97, "hydrostatic_bulk_modulus_GPa": 62.8}, "structure": {"cell": {"a": 4.726, "c": 5.028}, "sites": [["Sr", "1a", 0, 0, 0], ["Ca", "2e", 0, 0.5, 0.5], ["P", "1c", 0.5, 0.5, 0], ["N", "1b", 0, 0, 0.5]], "relaxed_in": "r²SCAN", "starting_structure": "a calculated one from the Alexandria database"}, "ground_state": {"method": "r²SCAN", "program": "dft", "energy_above_hull_meV_per_atom": 57, "band_gap_eV": 0.72, "magnetic_order": "none"}, "notes_on_the_results": {"notes": ["With 2% less and more volume (steps of 0.02 in ln V), and the shape and atoms relaxed, the pressure changes by +1.31 and −1.20 GPa, which is a bulk modulus of 62.8 GPa. Each 1% of volume changes a by 0.32% and c by 0.36%.", "The r²SCAN gap changes by −23 meV when squeezed and by +16 meV when stretched, so dE/d ln V is 0.97 eV and dE/dP is −15.4 meV per GPa.", "The gap stays direct, so the least direct gap has nearly the same slope.", "A slope of under 1 eV in the volume is within the method's error, so even its sign is unsure.", "The remaining notes are on the crystal's structure and ground state.", "At its size, the gap in r²SCAN is typically 20 to 40% too narrow, by our tests, and can be under half the real one."]}, "run_times": {"this_property": ["r²SCAN relaxation in a fixed cell, 5 runs (5 atoms, 320 k-points, 1 step): 8 to 11 s each on 4 vCPUs (AMD EPYC), summing to 49 s.", "r²SCAN single point with band energies, 3 runs (5 atoms): from 7 s (200 k-points, bands at 35 k-points) to 8 s (192 k-points, bands at 42 k-points) on 4 vCPUs (AMD EPYC), summing to 22 s.", "Together these used 4.7 vCPU-minutes."]}}